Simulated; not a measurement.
{"formula": "Sr3Ni3Zn", "space_group": "Cmcm", "property": "plasma frequency and Fermi velocity", "method": {"name": "r²SCAN", "program": "The DFT code and BoltzTraP2 26.3.1", "known_error": "In our tests on 28 metals, its plasma frequencies missed the measured ones by 13% in the median and were mostly too high, most of all in the magnets Fe and FeSn, at 1.7 and 2.6 times the measured."}, "notes": ["BoltzTraP2 interpolated the bands from 2112 irreducible k-points. The sums over the Fermi surface are at 300 K, without spin–orbit coupling. The plasma frequency is Drude's, unscreened. All electrons are taken to have one mean free path λ, which isn't calculated. Correlations that make electrons heavier are left out."], "values": {"plasma_frequency_eV": 2.65, "rms_fermi_velocity_1e5_m_per_s": 3.19, "resistivity_times_mean_free_path_1e-16_ohm_m2": 24.4, "lowest_plasma_frequency_eV": 2.3, "highest_plasma_frequency_eV": 2.86, "resistivity_times_mean_free_path_along_best_axis_1e-16_ohm_m2": 21.7, "resistivity_times_mean_free_path_along_worst_axis_1e-16_ohm_m2": 31.0}, "structure": {"cell": {"a": 4.34, "b": 10.981, "c": 13.302}, "sites": [["Sr", "4c", 0, 0.0137, 0.25], ["Sr", "8f", 0, 0.271, 0.606], ["Ni", "4c", 0, 0.3426, 0.25], ["Ni", "8f", 0, 0.4403, 0.081], ["Zn", "4a", 0, 0, 0]], "relaxed_in": "r²SCAN", "starting_structure": "a calculated one from the Alexandria database"}, "ground_state": {"method": "r²SCAN", "program": "dft", "energy_above_hull_meV_per_atom": 76, "magnetic_order": "none"}, "notes_on_the_results": {"notes": ["The plasma frequency is 2.86 eV along a, 2.76 along c and 2.30 along b, with a root mean square of 2.65. On their own k-mesh, these sums have 0.60 states per eV and atom at the Fermi level.", "The resistivity times λ is 21.7 × 10⁻¹⁶ Ω m² along c, 22.5 along a and 31.0 along b, with a harmonic mean of 24.4."]}, "run_times": {"this_property": ["r²SCAN single point with band energies, 11 runs (14 atoms, 180 k-points): from 13 s (bands at 60 k-points) to 59 s (bands at 320 k-points) on 16 vCPUs (AMD EPYC), summing to 7.4 min.", "BoltzTraP2, band interpolation and Boltzmann transport, 5 runs (14 atoms, 8 bands): from 3 s (60 irreducible k-points) to 32 s (2,112 irreducible k-points) on 4 vCPUs (AMD EPYC), summing to 47 s.", "Together these used 2.0 vCPU-hours."]}}